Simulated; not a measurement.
{"formula": "Zr3Pd4P3", "space_group": "Pnma", "property": "relaxed structure and formation energy", "method": {"name": "r²SCAN", "program": "dft", "known_error": "On compounds other than oxides and halides in our tests, it missed measured formation enthalpies by 0.06 eV per atom and volumes by 1.6% on average. Its competing phases and elements may have used any of our builds. Put on one zero, their energies agreed within 0.13 meV per atom in nine of ten, but about one magnetic run in fifty ended in another state."}, "notes": ["A learned potential took the relaxation's first steps, and DFT finished it. No distortion of lower symmetry was looked for, except any that an order of spins or orbitals brings, so the crystal may be unstable against one.", "The hull is built from a list of measured and predicted phases of these elements, in the same method. Most of those were relaxed by a learned potential and then loosely by DFT, which in a few left the potential's cell as it was.", "In our tests the cohesive energies of 22 transition metals missed by 0.4 eV per atom on average, and a compound carries its elements' errors in proportion.", "The states at the Fermi level are averaged over about 0.1 eV.", "A label such as Zr1 counts that element's sites, in the structure's order.", "Our list of phases has no other structure of this formula, so none was compared."], "values": {"formation_energy_eV_per_atom": -1.114, "energy_above_hull_meV_per_atom": 0, "cohesive_energy_eV_per_atom": 5.48, "band_gap_eV": 0.0, "states_at_fermi_level_per_eV_per_atom": 0.47, "unenhanced_sommerfeld_coefficient_mJ_per_K2_per_mol_of_atoms": 1.1, "density_g_per_cm3": 8.32, "volume_Å3_per_atom": 15.81, "magnetic_order": "none", "dimensions_of_bonding": 3, "is_polar": false, "nearest_neighbours_Å": {"Pd–P": 2.43, "Zr–P": 2.69}, "neighbours": {"Zr1 and Zr3": "5 P at 2.69 to 2.79 Å, 6 Pd at 2.93 to 3.13 Å and 4 Zr at 3.30 to 3.48 Å", "Zr2": "4 P (2 at 2.71 and 2 at 2.82 Å), 9 Pd at 2.91 to 3.19 Å and 2 Zr at 3.45 and 3.48 Å", "Pd1": "4 P (2 at 2.47, 1 at 2.49 and 1 at 2.61 Å), 2 Pd at 2.86 Å and 6 Zr at 2.95 to 3.06 Å [PdP₄ tetrahedron, angles 94 to 121°]", "Pd2": "3 P (1 at 2.43 and 2 at 2.44 Å), 3 Pd (2 at 2.84 and 1 at 2.96 Å) and 6 Zr at 2.97 to 3.13 Å", "Pd3": "3 P (1 at 2.50 and 2 at 2.51 Å), 5 Pd (2 at 2.83, 2 at 2.86 and 1 at 2.96 Å) and 4 Zr (2 at 2.91, 1 at 2.97 and 1 at 3.03 Å)", "Pd4": "3 P (1 at 2.49, 1 at 2.52 and 1 at 2.53 Å), 4 Pd (2 at 2.83 and 2 at 2.84 Å) and 5 Zr (2 at 2.93, 2 at 3.05 and 1 at 3.19 Å)", "P1": "5 Pd at 2.43 to 2.61 Å and 4 Zr (2 at 2.71 and 2 at 2.72 Å)", "P2 and P3": "4 Pd at 2.44 to 2.52 Å and 5 Zr at 2.69 to 2.82 Å"}, "lowest_mixture_of_other_formulas": [{"formula": "Zr5Pd9P7", "space_group": "Amm2", "share_of_atoms": 0.56, "formation_energy_eV_per_atom": -1.007, "structure_is_from": "the Materials Project"}, {"formula": "ZrP", "space_group": "P6_3/mmc", "share_of_atoms": 0.227, "formation_energy_eV_per_atom": -1.557, "structure_is_from": "the Materials Project"}, {"formula": "ZrPd3", "space_group": "P6_3/mmc", "share_of_atoms": 0.213, "formation_energy_eV_per_atom": -0.847, "structure_is_from": "the Materials Project"}], "energy_above_that_mixture_meV_per_atom": -17}, "measured": ["Measured at 295 K: a = 16.387 Å, b = 3.826 Å and c = 9.979 Å (Wang et al., Inorganic Chemistry, 2000; COD 4321479). The relaxed volume is 1.1% larger. In the measured cell, the relaxed fractional coordinates put every atom within 0.02 Å of its measured place.", "Measured: volume 15.64 Å³/atom (295 K, diffraction)."], "structure": {"cell": {"a": 16.462, "b": 3.832, "c": 10.026}, "sites": [["Zr", "4c", 0.0485, 0.25, 0.1168], ["Zr", "4c", 0.2394, 0.25, 0.9754], ["Zr", "4c", 0.439, 0.25, 0.0891], ["Pd", "4c", 0.0813, 0.25, 0.8168], ["Pd", "4c", 0.1284, 0.25, 0.382], ["Pd", "4c", 0.2935, 0.25, 0.2643], ["Pd", "4c", 0.3239, 0.25, 0.6885], ["P", "4c", 0.1775, 0.25, 0.61], ["P", "4c", 0.3858, 0.25, 0.4624], ["P", "4c", 0.4548, 0.25, 0.8194]], "relaxed_in": "r²SCAN", "before_relaxation": {"source": "a measured one from the Crystallography Open Database", "space_group": "Pnma", "cell": {"a": 16.387, "b": 3.826, "c": 9.979}, "sites": [["Zr", "4c", 0.0484, 0.25, 0.1175], ["Zr", "4c", 0.2398, 0.25, 0.9756], ["Zr", "4c", 0.4394, 0.25, 0.0893], ["Pd", "4c", 0.0813, 0.25, 0.8167], ["Pd", "4c", 0.129, 0.25, 0.383], ["Pd", "4c", 0.2936, 0.25, 0.2648], ["Pd", "4c", 0.3235, 0.25, 0.6893], ["P", "4c", 0.1773, 0.25, 0.6112], ["P", "4c", 0.3859, 0.25, 0.4634], ["P", "4c", 0.4552, 0.25, 0.8205]]}}, "notes_on_the_results": {"notes": ["Through its 5 P, Zr1 shares edges with 6 Zr and 6 Pd, and corners with 8 Zr (Zr–P–Zr 136 to 139°) and 8 Pd. Through its 4 P, Zr2 shares edges with 4 Zr and 4 Pd, and corners with 6 Zr (Zr–P–Zr 136 to 145°) and 10 Pd. Through its 5 P, Zr3 shares edges with 6 Zr and 6 Pd, and corners with 6 Zr (Zr–P–Zr 136 to 145°) and 10 Pd. Through its 4 P, Pd1 shares edges with 6 Zr and 2 Pd, and corners with 7 Zr and 9 Pd (Pd–P–Pd 102 to 129°). Through their 3 P, Pd2 and Pd4 each share edges with 4 Zr, and corners with 6 Zr and 10 Pd (Pd–P–Pd 68 to 130°). Through its 3 P, Pd3 shares edges with 2 Zr and 2 Pd, and corners with 9 Zr and 7 Pd (Pd–P–Pd 68 to 130°).", "The formation energy is relative to ω-Zr (lower in r²SCAN than its usual form), fcc Pd (ferromagnetic in r²SCAN, unlike the real metal; the moments lower that metal by about 10 meV per Pd atom) and black P (measured enthalpies usually start from red P or else from white P, which lies higher).", "The relaxed crystal is itself among the listed phases, one from the Materials Project, and the Materials Project or the COD lists a sample in its space group.", "No lower state came from starting with parallel or opposed spins."]}, "run_times": {"relaxation_and_ground_state": ["The learned potential PET-MAD, first guess at the structure, which DFT may not use (40 atoms): 17 s on 4 vCPUs (AMD EPYC).", "r²SCAN single point, 13 runs: from 19 s (40 atoms, 16 k-points, spin-polarised) to 85 s (80 atoms, 45 k-points, spin-polarised, light settings) on 16 vCPUs (AMD EPYC), summing to 7.6 min.", "r²SCAN relaxation (40 atoms, 72 k-points, 5 steps): 33 s on 16 vCPUs (AMD EPYC).", "r²SCAN single point with band energies (40 atoms, 80 k-points, bands at 102 k-points): 67 s on 16 vCPUs (AMD EPYC).", "Together these used 2.5 vCPU-hours."]}}